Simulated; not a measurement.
{"formula": "CaPdCuGe2", "space_group": "I-4m2", "property": "plasma frequency and Fermi velocity", "method": {"name": "r²SCAN", "program": "The DFT code and BoltzTraP2 26.3.1", "known_error": "In our tests on 28 metals, its plasma frequencies missed the measured ones by 13% in the median and were mostly too high, most of all in the magnets Fe and FeSn, at 1.7 and 2.6 times the measured."}, "notes": ["BoltzTraP2 interpolated the bands from 210 irreducible k-points. The sums over the Fermi surface are at 300 K, without spin–orbit coupling. The plasma frequency is Drude's, unscreened. All electrons are taken to have one mean free path λ, which isn't calculated. Correlations that make electrons heavier are left out."], "values": {"plasma_frequency_eV": 5.64, "rms_fermi_velocity_1e5_m_per_s": 7.04, "resistivity_times_mean_free_path_1e-16_ohm_m2": 11.7, "lowest_plasma_frequency_eV": 5.29, "highest_plasma_frequency_eV": 6.27, "resistivity_times_mean_free_path_along_best_axis_1e-16_ohm_m2": 10.5, "resistivity_times_mean_free_path_along_worst_axis_1e-16_ohm_m2": 12.4}, "structure": {"cell": {"a": 4.216, "c": 10.175}, "sites": [["Ca", "2a", 0, 0, 0], ["Pd", "2c", 0, 0.5, 0.25], ["Cu", "2d", 0, 0.5, 0.75], ["Ge", "4e", 0, 0, 0.3772]], "relaxed_in": "r²SCAN", "starting_structure": "a calculated one from the Alexandria database"}, "ground_state": {"method": "r²SCAN", "program": "dft", "energy_above_hull_meV_per_atom": 13, "magnetic_order": "none"}, "notes_on_the_results": {"notes": ["The plasma frequency is 5.29 eV in the ab plane and 6.27 along c, with a root mean square of 5.64. On their own k-mesh, these sums have 0.44 states per eV and atom at the Fermi level.", "The resistivity times λ is 12.4 × 10⁻¹⁶ Ω m² in the ab plane and 10.5 along c, with a harmonic mean of 11.7."]}, "run_times": {"this_property": ["r²SCAN single point with band energies, 3 runs (5 atoms, 512 k-points): from 18 s (bands at 89 k-points) to 32 s (bands at 320 k-points) on 4 vCPUs (AMD EPYC), summing to 74 s.", "BoltzTraP2, band interpolation and Boltzmann transport, 2 runs (5 atoms, 4 bands): 9 s (89 irreducible k-points) and 11 s (210 irreducible k-points) on 4 vCPUs (Intel Xeon).", "Together these used 6.3 vCPU-minutes."]}}